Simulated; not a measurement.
{"formula": "Sr3GeO", "space_group": "Pnma", "property": "point defect", "of": {"defect": "N on Ge's site"}, "method": {"name": "r²SCAN+rVV10 supercell at one k-point, searched from several starting structures in PBEsol, relaxed in VASP, given its energies by single points in our DFT code, corrected for its size, and set against HSE06's band edges", "program": "VASP 6.6.1 for the supercells' structures, with our DFT code for their energies, our DFT code for the band edges and the permittivity, and pydefect 0.10.1 for the correction", "known_error": "Twenty donors' levels were 0.15 eV from measured ones on average, but the seven deeper than 0.1 eV were 0.4 off and the worst 1.4; formation energies were 0.5 eV off for Schottky and Frenkel pairs, nearly all in halides, and a like calculation of neutral oxygen vacancies was 0.8 eV off. All those tests but the oxygen vacancies' had VASP's energies for the supercells, and not our DFT code's. The cells weren't relaxed again in our DFT code, which would usually change the energies only slightly. A capture's relaxation and emission peak are more sensitive to that."}, "notes": ["Charges from +1 to −1 were calculated, in a supercell of 60 atoms whose images lie 10.1 Å apart. There, at one mean-value k-point, away from Γ, VASP relaxed eleven defect structures with PBEsol, and then, with r²SCAN+rVV10, the best at each charge that the defect held. A relaxation stops, often at its first step in the second functional, once it is predicted to gain under 4 meV more in the first or 8 meV in the second, and that gain is counted. One that runs out of steps may have up to 50 meV left. The size correction (after Kumagai and Oba) uses a static permittivity of 25 to 28 by axis.", "N₂ and O₂ are taken as no richer than at 1000 K and 1 bar, and all else is at 0 K.", "Only the nearest neighbours are listed, so longer bonds may be left out."], "caution": "Some of these results are doubtful; see the notes after them.", "structure": {"cell": {"a": 7.109, "b": 10.06, "c": 7.109}, "sites": [["Sr", "4c", 0.0073, 0.25, 0.0575], ["Sr", "8d", 0.2234, 0.0298, 0.7231], ["Ge", "4c", 0.4804, 0.25, -0.0045], ["O", "4a", 0, 0, 0]], "relaxed_in": "r²SCAN+rVV10", "starting_structure": "a measured one from the Crystallography Open Database"}, "values": {"host_band_gap_eV": 0.73, "stable_charges": [1, 0], "transition_levels": [{"charges": "+1/0", "above_valence_band_eV": 0.36, "below_conduction_band_eV": 0.37}], "formation_energy_with_fermi_level_at_valence_band_top_eV": {"+1": 1.76, "0": 2.12, "-1": 2.89}, "formation_energy_with_fermi_level_in_mid_gap_eV": 2.12, "growth_for_these_energies": {"favours_the_defect": "most", "chemical_potentials_from_elements_at_0_K_eV": {"N": -1.15, "Ge": -1.08}, "in_equilibrium_with": ["solid SrO from the Materials Project", "solid Sr₂N from the Materials Project"]}, "unpaired_electrons": {"+1": 0, "0": 1}, "capture_of_a_carrier": {"charge_before": 1, "captures": "electron", "zero_phonon_line_eV": 0.37, "relaxation_energy_eV": 0.34, "mean_phonon_energy_meV": 26, "huang_rhys_factor": 13.1, "classical_barrier_to_nonradiative_capture_eV": 0.0, "emission_peak_if_radiative_eV": null, "emission_width_at_300_K_eV": null}}, "ground_state": {"method": "r²SCAN+rVV10", "program": "our DFT code", "energy_above_hull_meV_per_atom": 0, "magnetic_order": "none"}, "notes_on_the_results": {"notes": ["Aligned by the mean electrostatic potential, HSE06's valence-band top lies 0.15 eV below r²SCAN+rVV10's, and its conduction-band bottom 0.06 eV above r²SCAN+rVV10's, whose gap is 0.52 eV with the supercell's settings. Unless it is said below, a deep level stays put while those edges move, so its depth changes by that edge's shift.", "The formation energies and levels are from single points in our DFT code with r²SCAN+rVV10, at the same k-point, on the structures that VASP relaxed: the perfect cell's and the defect's at charges of +1, 0 and −1. The elements' energies are our DFT code's too, as the chemical potentials are. The structures, the spins, the orbitals that decide which states count and the relaxation that follows a capture are VASP's. So are r²SCAN's own gap and band edges above.", "No negative state was found to be stable in the gap (though the crossing (0/−1) lies only 0.03 eV inside the conduction band).", "At a charge of +1, it has 4 Sr at 2.56 Å, where Ge had 9 Sr at 3.18 to 3.77 Å (of which 5 Sr are now 4.24 to 4.74 Å away), and lies 1.2 Å off the site. At a charge of 0, with one unpaired electron and 48% of the atoms' spin on one N, it has 4 Sr at 2.45 to 2.53 Å, where Ge had 9 Sr at 3.18 to 3.77 Å (of which 5 Sr are now 4.30 to 4.96 Å away), and lies 1.5 Å off the site.", "At a charge of +1 the defect can capture an electron from the conduction-band bottom, which frees 0.37 eV. The atoms then move, by 3.4 amu^½ Å in mass-weighted distance, and give 0.34 eV to phonons, so the emission peaks at 0.03 eV. Of that relaxation, 0.09 eV is the correction for the cell's size, mostly for the ions' polarisation beyond it. The motion and its forces are only those within the cell. By the forces that set off that motion, the phonons' mean energy is 26 meV, and so the Huang–Rhys factor is 13. That makes the band 0.22 eV wide at half its height in the cold, and 0.33 eV at 300 K. The two states' parabolas cross 0.00 eV up, which is the classical barrier to capture without light. Any error in HSE06's gap passes into these energies. Stiff modes rule the phonons' mean energy, so the Huang–Rhys factor is a lower bound. By these energies so much of what the capture frees goes to phonons that it would hardly give light, so its peak and width are only for information. In our tests in GaN, this method's emission peaks were 0.15 to 0.9 eV too low.", "The remaining notes are on the crystal's structure and ground state.", "At its size, the gap in r²SCAN+rVV10 is typically 20 to 40% too narrow, by our tests, and can be under half the real one."]}, "run_times": {"this_property": ["Our DFT code, r²SCAN single point, 2 runs (20 atoms): 15 s (24 k-points) and 24 s (72 k-points) on 4 vCPUs (AMD EPYC).", "Our DFT code, r²SCAN single point with band energies (20 atoms, 54 k-points, bands at 74 k-points): 22 s on 16 vCPUs (AMD EPYC).", "Our DFT code, r²SCAN single point with band energies, 2 runs (20 atoms): 18 s (32 k-points, bands at 4 k-points) and 21 s (54 k-points, bands at 5 k-points) on 4 vCPUs (AMD EPYC).", "Our DFT code, HSE06 single point (20 atoms, 32 k-points): 92 s on 32 vCPUs (AMD EPYC).", "Our DFT code, r²SCAN DFPT Γ-point phonons, permittivity and Born charges with their ground state (20 atoms, 72 k-points): 42 min on 16 vCPUs (AMD EPYC).", "Our DFT code, r²SCAN DFPT permittivity and Born charges with their ground state (20 atoms, 294 k-points, further k-points of its own for the field's response): 8.3 min on 16 vCPUs (AMD EPYC).", "pydefect, finite-size charge corrections, 11 runs: 2 to 4 s each on 4 vCPUs, summing to 29 s.", "Our DFT code, r²SCAN+rVV10 single point, 4 runs (60 atoms, 1 k-point): from 41 s to 2.2 min (spin-polarised) on 4 vCPUs (Intel Xeon), summing to 4.4 min.", "Our DFT code, r²SCAN+rVV10 single point with band energies (20 atoms, 32 k-points, bands at 4 k-points): 33 s on 4 vCPUs (Intel Xeon).", "Its runs, timed or not, include those on the perfect crystal, and any on an element, but not those behind its hull of competing phases."]}}